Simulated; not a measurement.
{"formula": "TiSe", "space_group": "P6_3/mmc", "property": "vacancy", "of": {"defect": "Ti vacancy", "charge": 0}, "method": {"name": "r²SCAN supercell, relaxed in a fixed cell", "program": "dft", "known_error": "In 25 pure metals the vacancy's energy was 0.3 eV from the measured one on average and up to 1.1 eV off; no alloy or metallic compound was checked, and of magnetic compounds only two oxides, whose O vacancies were 0.3 and 0.9 eV too high."}, "notes": ["It is in an antiferromagnetic supercell of 48 atoms that repeats every 9.7 Å.", "In the compound the chemical potential of Ti is at most its element's, and wherever it is lower, the vacancy costs less by as much.", "The remaining notes are on the crystal's structure and ground state.", "A real form can lie above another if it is made at high pressure or temperature. DFT can also misrank two forms, as r²SCAN puts rutile above anatase, and hcp Co above bcc.", "A non-collinear magnetic order, of which none was calculated, may be lower.", "Without a U, r²SCAN can turn an insulating sulfide or selenide with moments into a metal, as r²SCAN did GaV₄S₈ in our tests, though most such metals had no gap in HSE06 either."], "caution": "Some of these results are doubtful; see the notes after them.", "structure": {"cell": {"a": 3.549, "c": 6.62}, "sites": [["Ti", "2a", 0, 0, 0], ["Se", "2c", "1/3", "2/3", 0.25]], "relaxed_in": "r²SCAN", "starting_structure": "a measured one from the Crystallography Open Database"}, "values": {"formation_energy_with_its_atom_put_in_its_element_eV": 0.71, "the_same_with_no_atom_moved_eV": 0.78, "element_as": "ω-Ti (space group P6/mmm, lower in r²SCAN than its usual form)", "change_of_net_moment_muB": 1.0}, "ground_state": {"method": "r²SCAN", "program": "dft", "energy_above_hull_meV_per_atom": 34, "magnetic_order": "antiferromagnetic"}, "notes_on_the_results": {"notes": ["Another defect let the crystal relax to a form that is 12 meV per atom lower, so the crystal is unstable at 0 K, and these numbers are for the undistorted form.", "Relaxing moves the nearest atoms: 6 Se by 0.01 Å inwards.", "A learned potential (PET-OMat) finds the crystal itself ready to distort, which may be its own error, so DFT started from the undistorted crystal. Other minima weren't looked for, and one may be lower.", "The remaining notes are on the crystal's structure and ground state.", "Its volume ends 6% larger and its cell's c ends 6% longer than in the measured structure from which it began, which is beyond the usual error.", "The crystal lies 34 meV per atom above another structure of this formula, one built by analogy with a form of TiS, in space group P-6m2.", "Only some starts reach its moments, and DFT often gives such a metal moments that the real one lacks, so this one's may not be real.", "In its magnetic order, a distortion strains the crystal by up to 0.4%, which is averaged out in the structure that is given."]}, "run_times": {"this_property": ["The learned potential PET-OMat, relaxations of a supercell with a vacancy (47 atoms, 1 defect position): 46 s on 16 vCPUs (AMD EPYC).", "r²SCAN relaxation in a fixed cell, 2 runs (18 k-points, spin-polarised, 4 steps): 58 s (48 atoms) and 70 s (47 atoms) on 16 vCPUs (AMD EPYC).", "r²SCAN single point, 3 runs (spin-polarised): from 46 s (47 atoms, 18 k-points) to 6.6 min (47 atoms, 180 k-points) on 16 vCPUs (AMD EPYC), summing to 8.9 min.", "r²SCAN single point (8 atoms, 108 k-points, spin-polarised): 31 s on 4 vCPUs (AMD EPYC).", "Together these used 3.2 vCPU-hours.", "Its runs, timed or not, include those on the perfect crystal, but not any shared ones behind its element's energy."]}}